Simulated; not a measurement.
{"formula": "Sr2NiAgAs4", "space_group": "Amm2", "property": "relaxed structure and formation energy", "method": {"name": "r²SCAN", "program": "dft", "known_error": "On compounds other than oxides and halides in our tests, it missed measured formation enthalpies by 0.06 eV per atom and volumes by 1.6% on average. Its competing phases and elements may have used any of our builds. Put on one zero, their energies agreed within 0.13 meV per atom in nine of ten, but about one magnetic run in fifty ended in another state."}, "notes": ["A learned potential took the relaxation's first steps, and DFT finished it. No distortion of lower symmetry was looked for, except any that an order of spins or orbitals brings, so the crystal may be unstable against one.", "The hull is built from a list of measured and predicted phases of these elements, in the same method. Most of those were relaxed by a learned potential and then loosely by DFT, which in a few left the potential's cell as it was.", "In our tests the cohesive energies of 22 transition metals missed by 0.4 eV per atom on average, and a compound carries its elements' errors in proportion.", "The states at the Fermi level are averaged over about 0.1 eV.", "A label such as Sr1 counts that element's sites, in the structure's order.", "Our list of phases has no other structure of this formula, so none was compared."], "structure": {"cell": {"a": 4.602, "b": 4.452, "c": 17.029}, "sites": [["Sr", "2a", 0, 0, 0], ["Sr", "2b", 0.5, 0, 0.2106], ["Ni", "2a", 0, 0, 0.7907], ["Ag", "2b", 0.5, 0, 0.4311], ["As", "2a", 0, 0, 0.3494], ["As", "2a", 0, 0, 0.6484], ["As", "2b", 0.5, 0, 0.5802], ["As", "2b", 0.5, 0, 0.8455]], "relaxed_in": "r²SCAN", "before_relaxation": {"source": "a calculated one from the Open Quantum Materials Database", "space_group": "Amm2", "cell": {"a": 4.658, "b": 4.453, "c": 17.166}, "sites": [["Sr", "2a", 0, 0, 0], ["Sr", "2b", 0.5, 0, 0.2102], ["Ni", "2a", 0, 0, 0.7884], ["Ag", "2b", 0.5, 0, 0.4312], ["As", "2a", 0, 0, 0.3492], ["As", "2a", 0, 0, 0.6475], ["As", "2b", 0.5, 0, 0.5803], ["As", "2b", 0.5, 0, 0.8443]]}}, "values": {"formation_energy_eV_per_atom": -0.691, "energy_above_hull_meV_per_atom": 87, "cohesive_energy_eV_per_atom": 3.52, "band_gap_eV": 0.0, "states_at_fermi_level_per_eV_per_atom": 0.46, "unenhanced_sommerfeld_coefficient_mJ_per_K2_per_mol_of_atoms": 1.09, "density_g_per_cm3": 6.11, "volume_Å3_per_atom": 21.81, "magnetic_order": "none", "dimensions_of_bonding": 3, "is_polar": true, "nearest_neighbours_Å": {"Ni–As": 2.42, "Ag–As": 2.54, "Sr–As": 3.14}, "neighbours": {"Sr1": "10 As at 3.37 to 3.49 Å and 4 Ag at 3.41 Å", "Sr2": "10 As at 3.14 to 3.37 Å", "Ni": "5 As (1 at 2.42, 2 at 2.44 and 2 at 2.48 Å) [NiAs₅ square pyramid]", "Ag": "5 As (1 at 2.54, 2 at 2.66 and 2 at 2.69 Å) [distorted AgAs₅ square pyramid]", "As1 and As4": "2 Ni at 2.44 to 2.48 Å, 2 Ag at 2.66 to 2.69 Å and 4 Sr at 3.20 to 3.49 Å", "As2": "1 Ni at 2.42 Å, 2 As at 2.58 Å and 6 Sr at 3.37 Å", "As3": "1 Ag at 2.54 Å, 2 As at 2.58 Å and 6 Sr (2 at 3.14 and 4 at 3.48 Å)"}, "shortest_distances_of_other_pairs_Å": {"Sr–Ni": 3.48, "Ni–Ag": 4.0}, "lowest_mixture_of_other_formulas": [{"formula": "SrAgAs", "space_group": "P6_3/mmc", "share_of_atoms": 0.375, "formation_energy_eV_per_atom": -0.923, "structure_is_from": "the Materials Project"}, {"formula": "NiAs2", "space_group": "Pnnm", "share_of_atoms": 0.281, "formation_energy_eV_per_atom": -0.28, "structure_is_from": "the Materials Project"}, {"formula": "Sr3As4", "space_group": "Fdd2", "share_of_atoms": 0.219, "formation_energy_eV_per_atom": -1.151, "structure_is_from": "the Materials Project"}, {"formula": "SrNiAs2", "space_group": "Cmcm", "share_of_atoms": 0.125, "formation_energy_eV_per_atom": -0.81, "structure_is_from": "Alexandria"}], "energy_above_that_mixture_meV_per_atom": 87}, "notes_on_the_results": {"notes": ["Through its 10 As, Sr1 shares faces with 6 Sr, 1 Ni and 4 Ag, edges with 8 Sr, and corners with 4 Sr and 6 Ni. Through its 10 As, Sr2 shares faces with 6 Sr, 4 Ni and 1 Ag, edges with 8 Sr, and corners with 4 Sr and 6 Ag. Through its 5 As, Ni shares faces with 5 Sr, edges with 4 Ag, and corners with 6 Sr and 4 Ni (Ni–As–Ni 132 to 136°). Through its 5 As, Ag shares faces with 5 Sr, edges with 4 Ni, and corners with 6 Sr and 4 Ag (Ag–As–Ag 114 to 118°).", "The formation energy is relative to fcc Sr (ferromagnetic in r²SCAN, unlike the real metal; the moments lower that metal by about 8 meV per Sr atom), ferromagnetic fcc Ni, fcc Ag and black As (not its usual form).", "No lower state came from starting with parallel or opposed spins."]}, "run_times": {"relaxation_and_ground_state": ["The learned potential PET-OMat, first guess at the structure, which DFT may not use (8 atoms): 11 s on 4 vCPUs (AMD EPYC).", "r²SCAN single point, 7 runs (8 atoms): from 22 s (240 k-points, light settings) to 66 s (540 k-points) on 4 vCPUs (Intel Xeon), summing to 4.0 min.", "r²SCAN single point, 4 runs (16 atoms, spin-polarised, light settings): from 24 s (108 k-points) to 50 s (144 k-points) on 16 vCPUs (Intel Xeon), summing to 2.6 min.", "r²SCAN relaxation, 2 runs (8 atoms): 19 s (216 k-points, 6 steps) and 28 s (540 k-points, 5 steps) on 16 vCPUs (Intel Xeon).", "r²SCAN single point with band energies (8 atoms, 280 k-points, bands at 220 k-points): 40 s on 16 vCPUs (Intel Xeon).", "Together these used 81 vCPU-minutes."]}}